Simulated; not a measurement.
{"formula": "ZrRh", "space_group": "Cmcm", "property": "surface energy and work function", "of": {"face": "(0 2 1)", "termination": "ZrRh, with Zr at 0.93 Å beneath it as cut"}, "method": {"name": "r²SCAN on a slab", "program": "dft", "known_error": "In our r²SCAN tests, work functions were 0.2 eV too low on average and up to 0.7 (37 faces of 16 crystals), and five elements' mean surface energies within 21% of measurement; compounds' are untested."}, "notes": ["The surface stress is rough: in our test on one face of a metal, it went from 0.8 to 1.9 N/m with the mesh and the thickness.", "The slab is bare and stoichiometric. A learned potential (PET-OMat) chose its cut and starting positions, from which r²SCAN relaxed it. A reconstruction may have been missed, and no other thickness was tried."], "structure": {"cell": {"a": 3.387, "b": 19.689, "c": 4.335}, "sites": [["Zr", "4c", 0, 0.0617, 0.25], ["Zr", "4c", 0, 0.8049, 0.25], ["Rh", "4c", 0, 0.4434, 0.25], ["Rh", "4c", 0, 0.6683, 0.25]], "relaxed_in": "r²SCAN", "starting_structure": "a calculated one from the Materials Project", "slab": {"atoms": 24, "thickness_A": 11.9, "surface_cell": {"a": 3.39, "b": 10.89, "gamma": 98.9}}}, "values": {"surface_energy_J_per_m2": 2.11, "work_function_eV": 3.58, "tensile_surface_stress_averaged_over_directions_N_per_m": 1.0, "outer_atoms_move_out_from_slab_middle_A": {"Zr": -0.31, "Rh": -0.18}}, "ground_state": {"method": "r²SCAN", "program": "dft", "energy_above_hull_meV_per_atom": 0, "magnetic_order": "none"}, "notes_on_the_results": {"notes": ["The cut breaks 32.9 Zr–Rh (2.75 to 3.21 Å), 13.7 Zr–Zr (3.26 to 3.50 Å) and 8.2 Rh–Rh (3.09 to 3.11 Å) bonds per nm², for the two new faces together."]}, "run_times": {"this_property": ["The learned potential PET-OMat, first guess at the structure, which DFT may not use (8 atoms): 9 s on 4 vCPUs (AMD EPYC).", "The learned potential PET-OMat, screening and relaxations of candidate slabs, 3 runs (at most 112 atoms): from 18 s (1 face) to 2.2 min (14 faces) on 16 vCPUs, summing to 2.9 min.", "r²SCAN relaxation in a fixed cell, 4 runs (cell with vacuum): from 18 s (16 atoms, 99 k-points, 4 steps) to 48 s (24 atoms, 44 k-points, 6 steps) on 16 vCPUs (AMD EPYC), summing to 2.2 min.", "r²SCAN single point, 7 runs: from 18 s (8 atoms, 1,440 k-points) to 44 s (24 atoms, 80 k-points, cell with vacuum) on 16 vCPUs (AMD EPYC), summing to 3.2 min.", "Together these used 2.2 vCPU-hours.", "These runs were for 4 cuts of its faces together."]}}